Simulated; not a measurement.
{"material": "amorphous W₇₆Zn₂₄", "nominal_atomic_percent": {"W": 76.0, "Zn": 24.0}, "how_its_cells_were_made": "The learned potential PET-MAD-S 1.6 cooled 6 melts of about 100 atoms (starting temperature 2700 to 3200 K) at 23 to 66 K/ps, with its pressure corrected to DFT's, to 45% of their starting temperature, and then to 300 K in a few ps. VASP, in r²SCAN at one k-point, without spin, then relaxed each glass's atoms and volume at 0 K. So fast a quench leaves more disorder than a real glass has, and the composition may really crystallise or unmix.", "cell": "Number 3 of 6. One cell's values scatter about the glass's.", "atoms_in_the_cell": {"W": 76, "Zn": 24}, "structure": {"method": "A learned potential's quench, relaxed in r²SCAN by VASP.", "cubic_cell_side_angstrom": 11.624, "positions_angstrom": {"W": [[6.63, 10.74, 4.3], [5.42, 8.43, 3.49], [1.77, 7.31, 9.73], [1.04, 10.09, 9.35], [6.76, 10.35, 1.48], [5.64, 4.21, 9.4], [9.34, 7.34, 7.95], [9.35, 10.7, 3.09], [3.1, 5.01, 9.74], [11.15, 10.7, 0.42], [8.78, 4.47, 5.95], [4.63, 11.1, 2.59], [3.08, 11.59, 9.11], [11.1, 4.01, 2.11], [11.0, 6.11, 6.15], [10.49, 0.11, 5.21], [6.22, 8.96, 10.48], [0.37, 8.06, 7.65], [4.38, 8.78, 1.11], [2.47, 0.07, 3.97], [5.26, 1.54, 8.89], [10.66, 8.7, 5.07], [1.28, 5.2, 4.45], [4.06, 4.39, 3.78], [6.22, 3.87, 2.27], [10.15, 8.24, 1.66], [4.76, 1.73, 4.34], [8.23, 9.46, 8.78], [4.51, 6.91, 8.42], [4.06, 1.95, 1.87], [2.1, 4.64, 1.87], [9.95, 0.04, 9.82], [0.31, 9.97, 3.14], [3.46, 9.12, 10.37], [7.1, 7.76, 1.03], [4.24, 10.21, 5.44], [1.59, 7.82, 5.21], [9.95, 4.38, 11.13], [10.78, 8.6, 10.14], [2.21, 5.68, 7.23], [4.12, 6.84, 5.54], [1.31, 10.37, 6.15], [0.1, 3.8, 7.06], [6.98, 6.02, 3.92], [4.78, 11.3, 11.26], [10.46, 10.24, 7.61], [6.92, 1.35, 2.68], [8.17, 2.38, 9.85], [11.51, 6.38, 0.28], [10.05, 6.03, 3.73], [3.45, 2.18, 10.8], [4.52, 4.1, 7.09], [2.76, 9.22, 3.27], [1.29, 8.79, 0.61], [8.63, 5.64, 1.69], [6.15, 2.01, 11.61], [2.2, 2.84, 8.54], [8.1, 1.35, 5.1], [8.92, 4.66, 8.58], [0.43, 0.79, 7.84], [8.48, 10.03, 5.92], [10.92, 2.63, 9.38], [8.09, 8.39, 3.38], [7.03, 2.84, 7.33], [10.87, 3.29, 4.65], [2.39, 11.23, 0.85], [9.07, 6.87, 10.71], [7.18, 4.82, 11.32], [0.96, 0.94, 10.51], [11.59, 5.51, 9.1], [5.31, 10.24, 8.39], [6.57, 5.7, 6.82], [6.17, 8.45, 6.2], [4.33, 4.27, 0.43], [3.09, 8.83, 7.48], [6.98, 6.78, 9.23]], "Zn": [[3.31, 0.99, 6.65], [7.18, 11.49, 10.23], [5.89, 0.49, 6.47], [10.63, 1.9, 0.37], [5.17, 6.24, 1.94], [0.68, 7.18, 2.75], [2.78, 6.64, 0.42], [7.93, 0.33, 7.86], [8.51, 7.18, 5.61], [1.0, 1.54, 5.5], [8.61, 0.46, 0.67], [2.54, 3.33, 5.8], [1.51, 2.17, 1.15], [9.61, 1.66, 2.87], [6.36, 3.67, 4.98], [0.19, 0.89, 2.75], [5.04, 6.64, 11.02], [1.91, 2.68, 3.52], [8.45, 2.95, 1.08], [8.49, 3.69, 3.51], [3.1, 6.74, 3.08], [1.02, 3.84, 11.05], [8.71, 9.62, 11.44], [9.65, 2.06, 7.14]]}}, "density": {"method": "The volume that VASP's r²SCAN gave after the learned potential's quench.", "known_error": "Against 31 measured amorphous metals it was 3% high on average, and its root-mean-square error in a change was 9%.", "g_per_cm3": 16.4}, "resistivity": {"method": "Calculated by the Kubo–Greenwood formula, in r²SCAN without spin, by our plane-wave PAW DFT code, at 500 eV on a shifted 3×3×3 mesh. The formula's delta function is broadened to a half-width of 0.1 eV at 1/e of its height. The conductivity is averaged over the axes. The structure is VASP's relaxed one, with no thermal motion, so the temperature enters only by the Fermi function. Spin–orbit coupling, localisation beyond the cell, and a real sample's impurities, voids and surfaces are left out.", "known_error": "It narrowly missed our bar on 93 measured amorphous metals with under 40% of Mn, Fe and Co. It was about 10% low on average, and the root-mean-square error of the logarithm was 26% (32% among films), against 53% for one constant. By a split made afterwards, the 71 that are based on transition metals give 21% against 28%, with 83% of clearly different pairs in the right order, where our bar is 85%. All ten that measure over 300 µΩ cm came out at 0.4 to 0.7 of that. Only one of the 93 held nitrogen, and none was a boride or phosphide of an early transition metal.", "at_300_k_microohm_cm": 168.0, "at_other_broadenings_microohm_cm": {"0.05 eV": 169.0, "0.2 eV": 163.0, "0.4 eV": 156.0}, "notes_on_the_results": {"cautions": ["Among the checked alloys that were calculated at 100 to 200 µΩ cm, one constant did as well as this method (22%), so a small difference from another such alloy may not be real."]}}, "density_of_states": {"method": "Our sums over the same levels, in r²SCAN without spin, by our plane-wave PAW DFT code, each broadened by exp(−x²/s²) with s = 0.15 eV, and counting both spins.", "known_error": "It wasn't checked against measurements. A measured Sommerfeld coefficient is larger than the bare one, by the electrons' coupling to vibrations and spins.", "at_the_fermi_level_per_ev_and_atom": 0.53}, "run_times": ["r²SCAN ground state and Kubo–Greenwood sums in our DFT code (100 atoms): 297 s on 16 vCPUs (AMD EPYC)."]}